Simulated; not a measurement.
{"formula": "Na2SiO2(OH)2·5H2O", "space_group": "P2_1", "property": "Bader charges", "method": {"name": "r²SCAN+rVV10, with Bader's analysis of the density", "program": "our DFT code", "known_error": "In our tests on over 100 crystals, our DFT code's and VASP's mean charges of an element differed by 0.01 e in the median, and by about 0.3 e at most, in perchlorates, where our DFT code's match a calculation with all the electrons."}, "notes": ["Sites are numbered by element in the order of the structure's list, and are given only where an element's atoms differ by 0.05 e or more.", "A Bader charge is not an oxidation state: in a salt it's usually smaller, and in an alloy it also counts how the atoms share the space.", "Our own script averages the atoms' charges, and gives any maximum of the density on a bond between two like atoms of a non-metal or metalloid to those atoms.", "The remaining notes are on the crystal's structure and ground state.", "The gap in r²SCAN+rVV10 is typically 20 to 30% too narrow, by our tests."], "values": {"mean_charges_e": {"Na": 0.89, "H": 0.63, "Si": 3.31, "O": -1.4}, "charges_of_unlike_sites_e": {"O1": -1.32, "O2": -1.56, "O3": -1.5, "O4": -1.28, "O5": -1.53, "O6": -1.3, "O7": -1.28, "O8": -1.28, "O9": -1.57}, "mean_basin_volumes_Å3": {"Na": 8.5, "H": 1.7, "Si": 2.8, "O": 17.6}}, "structure": {"cell": {"a": 6.234, "b": 5.846, "c": 11.189, "beta": 101.89}, "sites": [["Na", "2a", 0.0754, 0, 0.1348], ["Na", "2a", 0.431, 0.0289, 0.3842], ["H", "2a", 0.0272, 0.2352, 0.6867], ["H", "2a", 0.0311, 0.4798, 0.6267], ["H", "2a", 0.0962, 0.4131, 0.2721], ["H", "2a", 0.1563, 0.7348, 0.498], ["H", "2a", 0.1876, 0.7992, 0.6366], ["H", "2a", 0.2912, 0.2797, 0.0075], ["H", "2a", 0.3038, 0.414, 0.2076], ["H", "2a", 0.3168, 0.6562, 0.9935], ["H", "2a", 0.3381, 0.1132, 0.6334], ["H", "2a", 0.4297, 0.5452, 0.3758], ["H", "2a", 0.4292, 0.5284, 0.8456], ["H", "2a", 0.462, 0.7873, 0.1605], ["Si", "2a", 0.2913, 0.9841, 0.8729], ["O", "2a", 0.067, 0.8708, 0.343], ["O", "2a", 0.166, 0.0088, 0.7329], ["O", "2a", 0.1856, 0.1815, 0.9531], ["O", "2a", 0.2011, 0.6707, 0.5801], ["O", "2a", 0.2285, 0.7265, 0.9163], ["O", "2a", 0.2438, 0.3479, 0.2755], ["O", "2a", 0.4486, 0.1426, 0.5841], ["O", "2a", 0.4543, 0.9496, 0.1835], ["O", "2a", 0.4457, 0.5133, 0.1023]], "relaxed_in": "r²SCAN+rVV10", "starting_structure": "a measured one from the Crystallography Open Database"}, "ground_state": {"method": "r²SCAN+rVV10", "program": "our DFT code", "energy_above_hull_meV_per_atom": 0, "magnetic_order": "none"}, "notes_on_the_results": {"notes": ["The remaining notes are on the crystal's structure and ground state.", "Its volume ends 6% smaller than in the measured structure from which it began. The calculation leaves out thermal and zero-point expansion."]}, "run_times": {"this_property": ["Our DFT code, r²SCAN+rVV10 single point with Bader charges (48 atoms, 96 k-points): 26 s on 16 vCPUs (AMD EPYC)."]}}